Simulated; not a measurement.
{"formula": "Ir", "space_group": "Fm-3m", "property": "sound speeds, the Debye temperature, and rough estimates of the thermal conductivity", "method": {"name": "Christoffel's equation for sound, starting from the crystal as relaxed in r²SCAN", "program": "dft", "run_in": "r²SCAN", "by_quantity": ["Debye temperature, longitudinal speed of sound, transverse speed of sound: r²SCAN, from the elastic constants"], "in_general": "The elastic constants, from strained cells in the ground state's own method, give the speeds and the Debye temperature. Cahill's model gives the conductivity of a glass, and Slack's formula a rough one for the crystal, with no scattering calculated and the anharmonicity guessed from Poisson's ratio. In our test on 51 measured crystals, with r²SCAN's elastic constants, Slack's was typically off by a factor of 2.6, either way. The ground state's own program gives the stresses. Our own scripts fit the elastic constants to them, and apply the published formulas."}, "values": {"longitudinal_sound_speed_of_a_polycrystal_in_km/s": 5.57, "shear_sound_speed_of_a_polycrystal_in_km/s": 3.26, "Debye_mean_of_the_sound_speeds_in_km/s": 3.61, "highest_sound_speed_in_any_direction_in_km/s": 5.77, "lowest_sound_speed_in_any_direction_in_km/s": 2.92, "acoustic_impedance_of_a_polycrystal_in_MRayl": 125.3, "Debye_temperature_from_the_elastic_constants_in_K": 443, "least_lattice_thermal_conductivity_at_300_K_by_Cahill's_model_in_W/(m_K)": 1.01, "lattice_thermal_conductivity_at_300_K_by_Slack's_formula_in_W/(m_K)": null}, "structure": {"cell": {"a": 3.844}, "sites": [["Ir", "4a", 0, 0, 0]], "relaxed_in": "r²SCAN", "starting_structure": "a measured one from the Crystallography Open Database"}, "notes_on_the_results": {"notes": ["Sound, from the elastic constants by the DFT code's r²SCAN: in a polycrystal 5.57 km/s lengthwise and 3.26 in shear, from a bulk modulus of 380 GPa, a shear modulus of 239 GPa and a density of 22.47 g/cm³. Its acoustic impedance is 125.3 MRayl.", "The three waves' speeds in km/s are 5.32, 3.51 and 3.51 along a. Over all directions they range from 2.92 to 5.77.", "Debye temperature: 443 K, from a mean speed of 3.61 km/s, which is over the single crystal's directions and weights the slowest waves most.", "Cahill's model gives 1.01 W/(m K) at 300 K for the conductivity that its lattice would have as a glass, which is roughly the least that it could have.", "In r²SCAN it is a metal, whose electrons carry and scatter heat, so Slack's estimate is left out."]}, "run_times": {"this_calculation": ["r²SCAN relaxation in a fixed cell for the elastic constants, 2 runs (1 atom, 30×30×30 k-mesh, 1 step): 14 s each on 16 vCPUs (AMD EPYC)."]}}